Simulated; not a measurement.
{"formula": "Ba3ZnTa2O9", "space_group": "P-3m1", "property": "Seebeck coefficient against doping and temperature", "of": {"carriers": "holes"}, "method": {"name": "Boltzmann equation at a constant relaxation time, on r²SCAN's bands with spin–orbit coupling", "program": "The DFT code and BoltzTraP2 26.3.1", "known_error": "In our only tests with gaps over 1 eV in r²SCAN, on three oxides and TiCoSb, whose gaps reach 2.2 eV, it fell short of all 14 measured coefficients, typically by a third."}, "notes": ["BoltzTraP2 interpolated the bands from 128 k-points that symmetry leaves distinct, and misses further points near the edges by about 3 meV.", "Each mass is that of one parabolic band with as many holes and the same conductivity or Seebeck coefficient.", "The values without an axis are for grains of all orientations side by side.", "While one sign of carrier conducts, the coefficient depends on how the relaxation time changes with energy, and not on its length. The second set of values has scattering in proportion to the density of states, which in doped crystals missed measurements by more, nearly always falling short, and sometimes had the wrong sign.", "Doping only moves the Fermi level in the static crystal's bands, which is crude at 10²¹ per cm³. Phonon drag and polarons are left out, and whether the crystal can be so doped or so heated isn't calculated.", "The remaining notes are on the crystal's structure and ground state.", "In a wide-gap oxide of Ti, V, Nb, Ta, Mo or W, the gap in r²SCAN is typically 0 to 15% below the measured edge of absorption, by our tests.", "With spin–orbit coupling a gap in r²SCAN is usually too narrow, so it needn't be nearer the real one than the gap without."], "caution": "Some of these results are doubtful; see the notes after them.", "values": {"net_doping_per_cm3": [1e+18, 1e+19, 1e+20, 1e+21], "seebeck_coefficient_microvolt_per_K": {"300 K": [770, 572, 378, 195], "600 K": [847, 649, 450, 254], "900 K": [876, 678, 479, 280]}, "seebeck_coefficient_with_scattering_by_density_of_states_microvolt_per_K": {"300 K": [553, 357, 181, 105], "600 K": [745, 547, 353, 185], "900 K": [820, 622, 425, 236]}, "seebeck_coefficient_by_axis_microvolt_per_K": {"a": {"300 K": [767, 570, 376, 194], "600 K": [846, 648, 450, 253], "900 K": [876, 678, 480, 281]}, "c": {"300 K": [777, 579, 384, 196], "600 K": [848, 650, 452, 254], "900 K": [875, 677, 478, 279]}}, "conductivity_over_relaxation_time_1e18_per_ohm_m_s": {"300 K": [0.015, 0.15, 1.5, 14], "600 K": [0.013, 0.13, 1.3, 12], "900 K": [0.011, 0.11, 1.1, 10]}, "conductivity_over_relaxation_time_by_axis_1e18_per_ohm_m_s": {"a": {"300 K": [0.016, 0.16, 1.6, 15], "600 K": [0.013, 0.13, 1.3, 13], "900 K": [0.011, 0.11, 1.1, 11]}, "c": {"300 K": [0.014, 0.14, 1.4, 13], "600 K": [0.012, 0.12, 1.2, 11], "900 K": [0.0097, 0.097, 0.97, 9.4]}}, "fermi_level_below_the_valence_band_top_eV": {"300 K": [-0.13, -0.07, -0.01, 0.06], "600 K": [-0.36, -0.24, -0.12, 0.01], "900 K": [-0.6, -0.43, -0.25, -0.06]}, "conductivity_mass_in_electron_masses": {"300 K": [1.9, 1.9, 1.9, 2.0], "600 K": [2.2, 2.2, 2.2, 2.3], "900 K": [2.7, 2.7, 2.7, 2.8]}, "seebeck_mass_in_electron_masses": {"300 K": [8.5, 8.6, 8.8, 9.2], "600 K": [7.7, 7.7, 7.7, 7.5], "900 K": [6.4, 6.4, 6.4, 6.3]}, "highest_power_factor_over_relaxation_time_1e10_W_per_m_K2_s": {"300 K": 55, "600 K": 79, "900 K": 81}, "doping_at_that_power_factor_per_cm3": {"300 K": 1e+21, "600 K": 1e+21, "900 K": 1e+21}, "seebeck_coefficient_at_that_power_factor_microvolt_per_K": {"300 K": 195, "600 K": 254, "900 K": 280}, "gap_of_these_bands_eV": 3.87}, "structure": {"cell": {"a": 5.784, "c": 7.115}, "sites": [["Ba", "1a", 0, 0, 0], ["Ba", "2d", "1/3", "2/3", 0.3384], ["Zn", "1b", 0, 0, 0.5], ["Ta", "2d", "1/3", "2/3", 0.8245], ["O", "3e", 0.5, 0, 0], ["O", "6i", 0.1724, 0.8276, 0.6765]], "relaxed_in": "r²SCAN", "starting_structure": "a calculated one from the Materials Project"}, "ground_state": {"method": "r²SCAN", "program": "dft", "energy_above_hull_meV_per_atom": 0, "magnetic_order": "none"}, "notes_on_the_results": {"notes": ["The bands have a gap of 3.87 eV, against a gap of 3.99 eV without spin–orbit coupling.", "Within 0.3 eV of their top, the valence bands have maxima at A (one valley), at A (one valley, shared by 2 bands, 0.03 eV lower), at A (one valley, 0.05 eV lower), at a point near k = (0.31, 0, 0.17) (6 valleys, 0.07 eV lower) and further off at other points. Here k is in the reciprocal axes of the conventional cell. Valleys with a barrier of under 15 meV between them count as one.", "The highest power factor is sought among the dopings of 10¹⁷ to 10²¹ per cm³ that give the coefficient the carriers' own sign, and leave the Fermi level within 0.5 eV of the gap. At 300, 600 and 900 K it is still rising at one of those limits."]}, "run_times": {"this_property": ["r²SCAN+SOC single point with band energies, 2 runs (15 atoms, 4×4×4 k-mesh): 10 s (bands at 31 k-points) and 25 s (bands at 133 k-points) on 16 vCPUs (AMD EPYC).", "BoltzTraP2, band interpolation and Boltzmann transport (15 atoms, 16 bands, 128 irreducible k-points): 7 s on 4 vCPUs (AMD EPYC).", "BoltzTraP2, band interpolation and search for valleys (15 atoms, 16 bands, 128 irreducible k-points): 3 s on 4 vCPUs (AMD EPYC).", "Together these used 10 vCPU-minutes."]}}